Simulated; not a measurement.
{"formula": "RbCoMnCl6", "space_group": "P1", "property": "Bader charges", "method": {"name": "r²SCAN+U+rVV10 (U = 2.3 eV on Co and 1.7 eV on Mn), with Bader's analysis of the density", "program": "our DFT code", "known_error": "In our tests on over 100 crystals, our DFT code's and VASP's mean charges of an element differed by 0.01 e in the median, and by about 0.3 e at most, in perchlorates, where our DFT code's match a calculation with all the electrons."}, "notes": ["Sites are numbered by element in the order of the structure's list, and are given only where an element's atoms differ by 0.05 e or more.", "A Bader charge is not an oxidation state: in a salt it's usually smaller, and in an alloy it also counts how the atoms share the space.", "Our own script averages the atoms' charges, and gives any maximum of the density on a bond between two like atoms of a non-metal or metalloid to those atoms.", "The remaining notes are on the crystal's structure and ground state.", "In our tests on five chlorides and bromides, the gap in r²SCAN with a U was up to 1.5 eV too narrow.", "r²SCAN+U+rVV10 can choose the wrong magnetic order, or give one to a crystal that really has none."], "caution": "The crystal's structure or ground state is in some doubt; see the notes after the results.", "structure": {"cell": {"a": 6.189, "b": 6.175, "c": 7.291, "alpha": 91.13, "beta": 88.47, "gamma": 62.84}, "sites": [["Rb", "1a", 0, 0, 0], ["Co", "1a", 0.3338, 0.3255, 0.5023], ["Mn", "1a", 0.676, 0.6736, 0.4989], ["Cl", "1a", 0.0089, 0.3805, 0.7062], ["Cl", "1a", 0.3745, 1.0098, 0.2948], ["Cl", "1a", 0.3819, 0.6457, 0.6855], ["Cl", "1a", 0.6443, 0.3811, 0.3135], ["Cl", "1a", 0.6467, 1.0044, 0.6777], ["Cl", "1a", 1.0043, 0.6396, 0.3192]], "relaxed_in": "r²SCAN+U+rVV10 (U = 2.3 eV on Co and 1.7 eV on Mn)", "starting_structure": "a calculated one from the Alexandria database"}, "values": {"mean_charges_e": {"Rb": 0.89, "Co": 1.28, "Mn": 1.62, "Cl": -0.63}, "charges_of_unlike_sites_e": {"Cl1": -0.69, "Cl2": -0.7, "Cl3": -0.59, "Cl4": -0.59, "Cl5": -0.61, "Cl6": -0.6}, "mean_basin_volumes_Å3": {"Rb": 28.5, "Co": 10.5, "Mn": 9.6, "Cl": 30.1}}, "ground_state": {"method": "r²SCAN+U+rVV10", "program": "our DFT code", "energy_above_hull_meV_per_atom": 55, "magnetic_order": "antiferromagnetic"}, "notes_on_the_results": {"notes": ["The basins leave out 8% of the cell, where the density is under 0.001 electrons per bohr³.", "The remaining notes are on the crystal's structure and ground state.", "The crystal's relaxation moved far from the starting structure.", "The crystal's structure is within 0.1 Å of space group C2."]}, "run_times": {"this_property": ["Our DFT code, r²SCAN+U+rVV10 single point with Bader charges (18 atoms, 84 k-points, spin-polarised): 2.4 min on 16 vCPUs (Intel Xeon)."]}}